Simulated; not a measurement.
{"kind": "a ferroelectric domain wall's energy and its barrier to moving", "material": "HfO₂", "phase": "the polar orthorhombic phase (Pca2₁), with its long axis a, its polar and spacer layers of oxygen stacked along b, and its polar axis c. Its non-polar parent is taken as the cubic fluorite", "condition": "a bulk crystal strained across its polar axis, by +1% in both directions, with c relaxed, as in a film", "wall": "180° wall on (010), with the tetragonal pattern kept and the polar layers in register", "domains": "B is A under the operation (−a,b,−c) about a cation's site of the cubic fluorite. The tetragonal pattern is the oxygen columns' alternating shift along a.", "route": "As the wall moves, each oxygen stays within its own tetrahedron of cations.", "method": "Plane-wave PAW DFT at 0 K, with no applied field and no zero-point energy, in our DFT code, whose builds are named with the runs below. The main method is r²SCAN+rVV10, on whose forces the structures were relaxed. The periodic cell has 132 sites and two walls, and is 56 Å long. Its first two vectors are the single domain's, and its third was free, under that domain's own stress, so that the energies are enthalpies. The two domains were joined at a plane and relaxed, from 1 start. The learned potential PET-MAD then relaxed 15 shaken or shifted copies of one wall, and DFT tried 1 of the other forms that it found. Each of the three relaxing functionals later began again from HfO₂'s form at a biaxial strain of +2%, whose domains have slid past each other along y. Where that ended lower, with a slide at the wall of 0.3 Å in r²SCAN and 0.3 Å in PBEsol, that form, and a band that began from HfO₂'s, replace the first ones. The step is a climbing elastic band of 9 images, on which one wall moves by 5.07 Å to its next like place, everywhere at once. PET-MAD relaxed 4 starting paths, and DFT 1 of them, with steps that the potential proposed. For those starts and steps, a rough term for long-range electric fields was added to the potential. All that was done again in r²SCAN and PBEsol, each from its own relaxed crystal. The values in LDA and HSE06 are single points on the main method's structures, stretched to each one's own lattice, which tend to agree better than separate relaxations would. At this wall the LDA can favour the form halfway through a step, where it usually has no point. So its barriers, which count from a band's ends, can lie far under its highest climbs, as they did by 21 to 69% in three alloys that are rich in Zr. Our DFT code's energies are on a 4×4×1 k-mesh through Γ, where the relaxations had it shifted, at a cutoff of 540 eV (510 in HSE06). Its search for lower electronic states was on for each of those points, which were closed shells, without spin. A real wall moves far more easily, by small nuclei and with the help of heat.", "numerical_checks": "In a few early wurtzites and PbTiO₃, VASP's wall energies and barriers on the same structures lay within 3% of these. In 19 walls a search three times as wide changed no energy by over 0.1%, and lowered no barrier by over 3.4 mJ/m² (7%). In short cells of 17 wurtzites and PbTiO₃ the RPA's wall energies lay 3 to 14% over r²SCAN's, and its barriers within 9%. In AgI, CuI and CuBr its energies were 25 to 290% higher, and its barriers up to 41%. In nine fluorites its energies lay within 3%, but for the Pbca wall's, which were about 10 mJ/m² (35 to 71%) lower, and its barriers were up to 54% higher. In longer cells GaN's values moved by under 1%, and the energy and barrier of PbTiO₃'s 90° wall by 1.5 and 11%.", "series": ["The 180° wall on (010), with the tetragonal pattern kept and the polar layers in register, moving so that each oxygen stays within its own tetrahedron of cations, in bulk HfO₂ that is strained across its polar axis, changing the biaxial strain"], "lab_check": "No measured wall energy, barrier or binding energy was found for HfO₂ or ZrO₂, so these values are unchecked. Of the first twelve 180° walls calculated in Hf₀.₅Zr₀.₅O₂, the main method's lowest is the one that is locally Pbca, which is the one that has been imaged (PMC8814215). That is a weak test, since earlier calculations agree. A preprint's line scans find more La at two of HfO₂'s walls than in the domains (arXiv:2603.15041), and our mark, set beforehand, was that La paired with a vacancy binds by over 0.05 eV at more than half of the walls. It does so at four of the six that were calculated, one of them by only 0.07 eV, and the other two give no binding, since the vacancy hops. That too is weak, as it tests only a sign, and our rule for telling a hop was settled after those runs.", "doubts": ["Some of these results are doubtful; see the notes after them."], "wall_energy_mJ_per_m2": {"r²SCAN+rVV10": 370.2, "r²SCAN": 326.8, "PBEsol": 345.3, "LDA": 399.1, "HSE06": 323.0}, "barrier_to_one_step_mJ_per_m2": {"r²SCAN+rVV10": 95.4, "LDA": 79.8, "HSE06": 93.4}, "frame": "The wall lies in the xy plane, with the domain A above it and B below, and a step moves it upwards, so that B grows. From the non-polar parent, A's cations are shifted against its anions towards +x, and B's towards −x, and at a 90° wall both towards +z as well. A row is a line of atoms along x.", "in_r²SCAN+rVV10": {"single_domain": {"lattice_Å": {"a": 5.284, "b": 5.068, "c": 5.013}, "tensile_stress_GPa": {"a": 4.7, "b": 4.8, "c": 0.0}, "change_of_polarisation_as_the_wall_passes_by_Berry_phases_µC_per_cm2": 101.3}, "expansion_across_the_wall_pm": 9, "offset_of_A's_cation_lattice_from_B's_along_x_and_y_pm": [-4, 0], "rows_across_the_wall": {"columns": "element, height above the wall (Å), shift along x (Å) from the middle of its four cations in the cubic parent", "rows": ["O -7.6 0.545", "O -7.6 0.551", "O -5.1 0.003", "O -5.1 0.006", "O -2.5 0.427", "O -2.5 0.485", "O 0.0 -0.002", "O 0.0 0.000", "O 2.5 -0.428", "O 2.5 -0.486", "O 5.1 -0.003", "O 5.1 -0.006", "O 7.6 -0.545", "O 7.6 -0.551"]}, "bonds_and_charges": {"about": "An ion's neighbours are the counter-ions within 1.27 times the mean of its three shortest bonds.", "in_a_domain": {"O": {"least_and_most_Bader_charge": [-1.37, -1.36]}, "Hf": {"ions_by_number_of_neighbours": {"7": 4}, "shortest_mean_longest_bond_Å": [2.038, 2.153, 2.257], "least_and_most_Bader_charge": [2.74, 2.74]}}, "within_2.9_Å_of_the_wall": {"O": {"least_and_most_Bader_charge": [-1.38, -1.35]}, "Hf": {"ions_by_number_of_neighbours": {"7": 4}, "shortest_mean_longest_bond_Å": [2.028, 2.171, 2.431], "least_and_most_Bader_charge": [2.74, 2.74]}}, "the_same_at_the_top_of_the_step": {"O": {"least_and_most_Bader_charge": [-1.38, -1.36]}, "Hf": {"ions_by_number_of_neighbours": {"8": 4}, "shortest_mean_longest_bond_Å": [2.039, 2.236, 2.492], "least_and_most_Bader_charge": [2.74, 2.74]}}}, "step": {"wall's_area_in_the_cell_Å2": 26.5, "images'_energies_meV": [0, 28, 81, 124, 154, 158, 156, 136, 87, 27, 0], "share_of_the_step's_dipole_by_formal_charges": [0.0, 0.09, 0.18, 0.27, 0.38, 0.5, 0.57, 0.71, 0.81, 0.92, 1.0], "furthest_move": "O, by 1.16 Å", "order": "The cell's 2 moving rows go together.", "field_that_would_tilt_every_image_below_the_start_to_first_order_MV_per_cm": 5.5}}, "in_r²SCAN": {"lattice_Å": {"a": 5.299, "b": 5.08, "c": 5.03}, "tensile_stress_GPa": {"a": 4.4, "b": 4.7, "c": 0.0}, "change_of_polarisation_as_the_wall_passes_by_Berry_phases_µC_per_cm2": 96.6}, "in_PBEsol": {"lattice_Å": {"a": 5.28, "b": 5.068, "c": 5.011}, "tensile_stress_GPa": {"a": 4.4, "b": 4.6, "c": 0.0}, "change_of_polarisation_as_the_wall_passes_by_Berry_phases_µC_per_cm2": 102.0}, "band_edges": {"about": "On the k-mesh, with the potentials lined up in the middles of the domains.", "r²SCAN+rVV10": {"gap_of_a_single_domain_eV": 4.974, "gap_of_the_cell_with_walls_eV": 4.773, "shifts_of_its_valence_and_conduction_edges_eV": [0.22, 0.02]}, "HSE06": {"gap_of_a_single_domain_eV": 6.104, "gap_of_the_cell_with_walls_eV": 5.918, "shifts_of_its_valence_and_conduction_edges_eV": [0.21, 0.03]}}, "structure_in_r²SCAN+rVV10": {"about": "The atoms within 5.5 Å of the plane where the domains were joined, in Å.", "cell": [[5.013, 0.0, 0.0], [0.0, 5.284, 0.0], [0.0, 0.005, 55.932]], "atoms": ["O 1.276 1.202 -5.279", "O 3.783 1.441 -5.279", "O 1.279 3.836 -4.929", "O 3.786 4.090 -4.929", "Hf 0.013 2.491 -3.914", "Hf 2.519 0.151 -3.914", "O 1.728 1.874 -2.848", "O 4.235 0.769 -2.848", "O 1.786 4.548 -2.266", "O 4.293 3.378 -2.266", "Hf 0.083 -0.096 -1.229", "Hf 2.590 2.739 -1.229", "O 1.251 1.129 0.006", "O 3.758 1.512 0.005", "O 1.253 3.705 0.004", "O 3.760 4.220 0.004", "Hf -0.083 2.738 1.237", "Hf 2.423 -0.097 1.237", "O 0.777 1.873 2.857", "O 3.284 0.768 2.857", "O 0.720 4.547 2.274", "O 3.226 3.378 2.274", "Hf -0.013 0.151 3.922", "Hf 2.494 2.490 3.922", "O 1.230 1.201 5.287", "O 3.736 1.440 5.287", "O 1.227 3.835 4.937", "O 3.734 4.089 4.937"]}, "notes_on_the_results": {"doubts": ["The functionals' separate relaxations may have ended in unlike forms of the wall, so part of their spread may come from the search.", "A slid wall can step more cheaply by first undoing its slide. "]}, "run_times": ["r²SCAN+rVV10 relaxation of the unit cell in our DFT code, with starts or steps proposed by the learned potential PET-MAD, and its Berry phases, 3 runs (12 atoms): 72 to 108 s each on 8 vCPUs (AMD EPYC).", "r²SCAN+rVV10 relaxations and elastic bands of a clean wall in our DFT code, with starts or steps proposed by the learned potential PET-MAD and a rough term for long-range fields, 2 runs (132 atoms): 5,052 to 5,934 s each on 16 vCPUs (AMD EPYC).", "r²SCAN+rVV10 relaxation of a clean wall in our DFT code, with starts or steps proposed by the learned potential PET-MAD (132 atoms): 338 s on 16 vCPUs (AMD EPYC).", "r²SCAN+rVV10 single points in our DFT code, with a search for lower electronic states (132 atoms): 1,356 s on 16 vCPUs (AMD EPYC).", "LDA relaxation of the unit cell in our DFT code, with starts or steps proposed by the learned potential PET-MAD, and its Berry phases, 2 runs (12 atoms): 55 to 124 s each on 8 vCPUs (AMD EPYC).", "LDA single points in our DFT code, with a search for lower electronic states (132 atoms): 361 s on 16 vCPUs (AMD EPYC).", "HSE06 relaxation of the unit cell in our DFT code, with starts or steps proposed by the learned potential PET-MAD, 2 runs (12 atoms): 63 to 126 s each on 8 vCPUs (AMD EPYC).", "HSE06 single points in our DFT code, with a search for lower electronic states (132 atoms): 164 s on one H200.", "r²SCAN relaxation of the unit cell in our DFT code, with starts or steps proposed by the learned potential PET-MAD, and its Berry phases, 3 runs (12 atoms): 61 to 86 s each on 8 vCPUs (AMD EPYC).", "r²SCAN relaxations and elastic bands of a clean wall in our DFT code, with starts or steps proposed by the learned potential PET-MAD and a rough term for long-range fields, 2 runs (132 atoms): 6,073 to 7,240 s each on 16 vCPUs (AMD EPYC, Intel Xeon).", "r²SCAN relaxation of a clean wall in our DFT code, with starts or steps proposed by the learned potential PET-MAD, 2 runs (132 atoms): 289 to 391 s each on 16 vCPUs (AMD EPYC, AMD EPYC 9755).", "r²SCAN elastic band of a clean wall in our DFT code, with starts or steps proposed by the learned potential PET-MAD and a rough term for long-range fields (132 atoms): 2,926 s on 16 vCPUs (Intel Xeon).", "r²SCAN single points in our DFT code, with a search for lower electronic states (132 atoms): 1,142 s on 16 vCPUs (Intel Xeon).", "PBEsol relaxation of the unit cell in our DFT code, with starts or steps proposed by the learned potential PET-MAD, and its Berry phases, 3 runs (12 atoms): 63 to 92 s each on 8 vCPUs (AMD EPYC).", "PBEsol relaxations and elastic bands of a clean wall in our DFT code, with starts or steps proposed by the learned potential PET-MAD and a rough term for long-range fields, 2 runs (132 atoms): 3,342 to 4,658 s each on 16 vCPUs (AMD EPYC).", "PBEsol relaxation of a clean wall in our DFT code, with starts or steps proposed by the learned potential PET-MAD, 2 runs (132 atoms): 135 to 270 s each on 16 vCPUs (AMD EPYC).", "PBEsol elastic band of a clean wall in our DFT code, with starts or steps proposed by the learned potential PET-MAD and a rough term for long-range fields (132 atoms): 2,086 s on 16 vCPUs (AMD EPYC).", "PBEsol single points in our DFT code, with a search for lower electronic states (132 atoms): 265 s on 16 vCPUs (AMD EPYC)."]}